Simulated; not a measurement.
{"formula": "IrV2Se6", "space_group": "P-1", "property": "one free layer's structure and bands, and the energy to peel it off the crystal", "method": {"name": "r²SCAN+rVV10", "program": "dft", "known_error": "Layers with moments or a Hubbard U are all but untested against measurement, and in our tests of r²SCAN+rVV10 on others its exfoliation energies lay within the wide scatter of measurements for three crystals and 35% under the one measurement for a fourth, and of gapless layers only graphene has been compared, whose work function it put 0.3 eV too low."}, "notes": ["The layer's values leave out spin–orbit coupling.", "The free layer keeps the order of spins that it has within the crystal, and no other was tried.", "r²SCAN can give a metal moments that the real one lacks, so the layer's may be false, and so may the bands that it has with them.", "The shortest contact between the crystal's layers is Se–Se.", "The layer was relaxed with about 14 Å of vacuum between its images, keeping its symmetry, and wasn't tested for distortions or unstable vibrations. Its cell is converged to about 0.3% by its stress, with any steps made between relaxations in fixed cells.", "The space group and the ground state are the bulk crystal's, as are the sizes of the errors in the later notes, though their warnings about the method hold for the layer too.", "The remaining notes are on the crystal's structure and ground state.", "Without a U, r²SCAN+rVV10 can turn an insulating sulfide or selenide with moments into a metal, as r²SCAN did GaV₄S₈ in our tests, though most such metals had no gap in HSE06 either.", "r²SCAN+rVV10 can give a metal moments that are too large, or that the real one lacks, and can choose the wrong order."], "caution": "Some of these results are doubtful; see the notes after them.", "values": {"exfoliation_energy_meV_per_Å2": 20.6, "exfoliation_energy_meV_per_atom": 70, "exfoliation_energy_from_a_better_stacking_meV_per_Å2": 21.3, "layer_band_gap_eV": 0.0, "layer_states_at_fermi_level_per_eV_per_atom": 0.11, "layer_band_overlap_eV": 0.18, "layer_gap_of_one_spin_eV": 0.29, "layer_work_function_eV": 5.49, "layer_magnetic_order": "ferromagnetic", "layer_net_moment_μB_per_formula_unit": 2.0, "layer_thickness_between_outermost_nuclei_Å": 3.61, "layer_strain_when_freed_percent": {"least": -1.6, "greatest": -0.6}, "layer_spacing_in_the_crystal_Å": 6.12, "shortest_contact_between_layers_Å": 3.53}, "structure": {"free_layer": {"layer_group_in_its_standard_setting": "p-1", "cell": {"a": 7.029, "b": 8.714, "gamma": 101.66}, "columns": ["element", "x", "y", "height_Å", "moment_within_its_sphere_μB"], "atoms": [["Ir", 0.2409, 0.9635, -0.141, -0.06], ["Ir", 0.7591, 0.0365, 0.141, -0.06], ["V", 0.947, 0.6681, -0.051, 1.18], ["V", 0.3799, 0.6675, -0.033, 0.97], ["V", 0.6201, 0.3325, 0.033, 0.97], ["V", 0.053, 0.332, 0.051, 1.18], ["Se", 0.186, 0.7538, -1.804, -0.06], ["Se", 0.857, 0.4374, -1.644, -0.09], ["Se", 0.031, 0.107, -1.466, -0.06], ["Se", 0.5234, 0.1033, -1.463, -0.03], ["Se", 0.3654, 0.436, -1.426, -0.04], ["Se", 0.6947, 0.7878, -1.289, -0.05], ["Se", 0.3053, 0.2122, 1.289, -0.05], ["Se", 0.6346, 0.564, 1.426, -0.04], ["Se", 0.4766, 0.8967, 1.463, -0.03], ["Se", 0.969, 0.893, 1.466, -0.06], ["Se", 0.143, 0.5626, 1.644, -0.09], ["Se", 0.814, 0.2462, 1.804, -0.06]], "relaxed_in": "r²SCAN+rVV10"}, "bulk_crystal": {"cell": {"a": 7.101, "b": 7.739, "c": 8.09, "alpha": 67.81, "beta": 80.63, "gamma": 65.7}, "sites": [["Ir", "2i", 0.2466, 0.0252, 0.4559], ["V", "2i", 0.0558, 0.6701, 0.8333], ["V", "2i", 0.3706, 0.3221, 0.1723], ["Se", "2i", 0.0492, 0.595, 0.1722], ["Se", "2i", 0.1161, 0.7518, 0.5108], ["Se", "2i", 0.2428, 0.9065, 0.7936], ["Se", "2i", 0.2786, 0.0711, 0.137], ["Se", "2i", 0.3979, 0.2435, 0.4937], ["Se", "2i", 0.447, 0.4296, 0.8548]], "relaxed_in": "r²SCAN+rVV10", "starting_structure": "a calculated one from the Alexandria database"}}, "ground_state": {"method": "r²SCAN+rVV10", "program": "dft", "energy_above_hull_meV_per_atom": 40, "magnetic_order": "ferromagnetic"}, "notes_on_the_results": {"notes": ["By an estimate from runs of rigid layers, the crystal would gain 0.6 meV/Å² by sliding its layers to another stacking.", "The layer's bands overlap only slightly, and the method makes gaps too narrow, so the real layer may have one.", "The layer is a half-metal, whose Fermi level lies in the gap of one spin.", "The remaining notes are on the crystal's structure and ground state.", "The crystal's relaxation began in space group C2/m with 9 atoms in the primitive cell, and didn't keep that symmetry."]}, "run_times": {"this_property": ["r²SCAN+rVV10 single point, 10 runs (spin-polarised): from 1.8 min (18 atoms, 56 k-points, cell with vacuum) to 17 min (36 atoms, 330 k-points) on 16 vCPUs (Intel Xeon), summing to 92 min.", "r²SCAN+rVV10 relaxation in a fixed cell, 5 runs (36 atoms, 30 k-points, spin-polarised, cell with vacuum): from 2.8 min (6 steps) to 6.8 min (7 steps) on 16 vCPUs (Intel Xeon), summing to 28 min.", "r²SCAN+rVV10 single point with band energies, 4 runs (18 atoms, 56 k-points, spin-polarised, cell with vacuum): from 2.4 min (bands at 44 k-points) to 6.2 min (bands at 89 k-points) on 16 vCPUs (Intel Xeon), summing to 15 min.", "Together these used 36 vCPU-hours."]}}